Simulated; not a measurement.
{"formula": "NpOCl4", "space_group": "I4/m", "property": "relaxed structure and formation energy", "method": {"name": "r²SCAN+rVV10", "program": "dft", "known_error": "On compounds of Pa to Cm in our tests, with or without rVV10, it missed over 50 measured formation enthalpies by 0.07 to 0.08 eV per atom and 147 volumes by 2.2% on average."}, "notes": ["A learned potential took the relaxation's first steps, and DFT finished it. No distortion of lower symmetry was looked for, except any that an order of spins or orbitals brings, so the crystal may be unstable against one.", "The values with spin–orbit coupling rest on a further run, with no atom moved and the spins started along c. All the others leave it out. With Pa to Cm we haven't tested the coupling's effect on the formation energy against measurement, and it can differ much between functionals and between programs.", "The hull is built from a list of measured and predicted phases of these elements, in the same method. Most of those were relaxed by a learned potential and then loosely by DFT, which in a few left the potential's cell as it was.", "In our tests the cohesive energies of Th to Cm missed by up to 1 eV per atom.", "The formation energy is relative to α-Np, O₂ molecules and Cl₂ molecules.", "Our list of phases has no other structure of this formula, so none was compared.", "A partly filled 5f shell has several states in r²SCAN, and a calculation can end in one that is up to 0.1 eV per atom above the lowest, with another gap and another ranking of the magnetic orders.", "The moments on neptunium are the spins alone, without the orbital moment, which opposes the spin and is usually as large or larger. The real moments on neptunium, and their order, may be quite different, or they may vanish.", "Neptunium has no stable isotope, so this crystal is radioactive.", "Its gap is called direct or indirect in the zone of the magnetic cell, which is twice as large as the crystal's primitive cell and folds its bands. r²SCAN puts the filled 5f levels of neptunium too high and the empty ones too low, so the real gap may be much wider than r²SCAN's, as it was by 1.5 to 2 eV in our tests of three dioxides.", "With spin–orbit coupling a gap in r²SCAN+rVV10 is usually too narrow, so it needn't be nearer the real one than the gap without.", "r²SCAN+rVV10 can choose the wrong magnetic order, or give one to a crystal that really has none."], "caution": "Some of these results are doubtful; see the notes after them.", "structure": {"cell": {"a": 8.758, "c": 4.047}, "sites": [["Np", "2a", 0, 0, 0], ["O", "2b", 0, 0, 0.5], ["Cl", "8h", 0.0727, 0.2708, 0]], "relaxed_in": "r²SCAN+rVV10", "before_relaxation": {"source": "a calculated one, made by putting other elements into a structure from the Materials Project or the Crystallography Open Database and relaxing it with the learned potential PET-OMat", "space_group": "I4/m", "cell": {"a": 9.798, "c": 4.087}, "sites": [["Np", "2a", 0, 0, 0], ["O", "2b", 0, 0, 0.5], ["Cl", "8h", 0.0275, 0.2501, 0]]}}, "values": {"formation_energy_eV_per_atom": -1.94, "energy_above_hull_meV_per_atom": 25, "cohesive_energy_eV_per_atom": 4.11, "band_gap_eV": 1.67, "gap_is_direct": true, "least_direct_gap_eV": 1.67, "density_g_per_cm3": 4.22, "volume_Å3_per_atom": 25.87, "magnetic_order": "antiferromagnetic", "kind_of_order_is_decided_in_this_method": true, "net_moment_μB_per_formula_unit": 0.0, "formation_energy_with_spin_orbit_eV_per_atom": -1.978, "band_gap_with_spin_orbit_eV": 1.34, "dimensions_of_bonding": 1, "is_polar": false, "nearest_neighbours_Å": {"Np–O": 2.02, "Np–Cl": 2.46}, "neighbours": {"Np": "2 O at 2.02 Å (180° apart) and 4 Cl at 2.46 Å [NpO₂Cl₄ octahedron]", "O": "2 Np at 2.02 Å (180° apart)", "Cl": "1 Np at 2.46 Å"}, "lowest_mixture_of_other_formulas": [{"formula": "NpCl6", "space_group": "P-3m1", "share_of_atoms": 0.583, "formation_energy_eV_per_atom": -1.637, "structure_is_by_analogy": true}, {"formula": "NpO2Cl2", "space_group": "Pnma", "share_of_atoms": 0.417, "formation_energy_eV_per_atom": -2.423, "structure_is_by_analogy": true}], "energy_above_that_mixture_meV_per_atom": 25}, "notes_on_the_results": {"notes": ["The crystal's relaxation moved far from the starting structure.", "Through its 2 O and 4 Cl, Np shares corners with 2 Np (Np–O–Np 180°).", "The strongest bonds, judged by their lengths, form chains, and the shortest contact between those is Cl–Cl at 3.60 Å."]}, "run_times": {"relaxation_and_ground_state": ["r²SCAN+rVV10 single point, 9 runs: from 11 s (6 atoms, 45 k-points, light settings) to 31 s (6 atoms, 48 k-points, spin-polarised) on 4 vCPUs (Intel Xeon), summing to 3.6 min.", "r²SCAN+rVV10 single point, 13 runs (spin-polarised): from 10 s (12 atoms, 80 k-points, light settings) to 47 s (12 atoms, 96 k-points, light settings) on 16 vCPUs, summing to 4.8 min.", "r²SCAN+rVV10 relaxation, 2 runs (6 atoms, spin-polarised): 60 s (81 k-points, 2 steps) and 3.4 min (48 k-points, 10 steps) on 4 vCPUs (Intel Xeon).", "r²SCAN+rVV10 relaxation, 3 runs (spin-polarised, 2 steps): from 19 s (6 atoms, 360 k-points) to 1.7 min (12 atoms, 180 k-points) on 16 vCPUs, summing to 2.5 min.", "r²SCAN+rVV10 single point with band energies, 3 runs (12 atoms, spin-polarised): from 26 s (18 k-points, bands at 11 k-points) to 1.7 min (180 k-points, bands at 66 k-points) on 16 vCPUs, summing to 2.9 min.", "r²SCAN+rVV10+SOC single point with band energies, 2 runs (12 atoms, 18 k-points): 57 s (bands at 11 k-points) and 9.9 min (with a search for the band edges over many further k-points) on 16 vCPUs.", "Together these used 6.1 vCPU-hours."]}}